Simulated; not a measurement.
{"formula": "Ca2Ni2O5", "space_group": "Pbam", "property": "plasma frequency and Fermi velocity", "method": {"name": "r²SCAN+U (U = 2.4 eV on Ni)", "program": "The DFT code and BoltzTraP2 26.3.1", "known_error": "In our tests on 28 metals, its plasma frequencies missed the measured ones by 13% in the median and were mostly too high, most of all in the magnets Fe and FeSn, at 1.7 and 2.6 times the measured."}, "notes": ["BoltzTraP2 interpolated the bands from 468 irreducible k-points. The sums over the Fermi surface are at 300 K, without spin–orbit coupling. The plasma frequency is Drude's, unscreened. All electrons are taken to have one mean free path λ, which isn't calculated. Correlations that make electrons heavier are left out.", "These figures depend on the U, and this method can leave a real Mott insulator metallic.", "These are the figures of the magnetic order that is given, and can change much with that order.", "The remaining notes are on the crystal's structure and ground state.", "r²SCAN+U can choose the wrong magnetic order, or give one to a crystal that really has none."], "caution": "The crystal's structure or ground state is in some doubt; see the notes after the results.", "values": {"plasma_frequency_eV": 1.74, "rms_fermi_velocity_1e5_m_per_s": 2.19, "resistivity_times_mean_free_path_1e-16_ohm_m2": 45.3, "lowest_plasma_frequency_eV": 0.97, "highest_plasma_frequency_eV": 2.68, "resistivity_times_mean_free_path_along_best_axis_1e-16_ohm_m2": 22.9, "resistivity_times_mean_free_path_along_worst_axis_1e-16_ohm_m2": 92.4, "spin_polarisation_of_current_percent": 100}, "structure": {"cell": {"a": 5.311, "b": 10.048, "c": 3.756}, "sites": [["Ca", "4g", 0.1936, 0.1308, 0], ["Ni", "4h", 0.2313, 0.3737, 0.5], ["O", "2b", 0, 0, 0.5], ["O", "4g", 0.2123, 0.3955, 0], ["O", "4h", 0.0777, 0.711, 0.5]], "relaxed_in": "r²SCAN+U (U = 2.4 eV on Ni)", "starting_structure": "a calculated one from the Materials Project"}, "ground_state": {"method": "r²SCAN+U", "program": "dft", "energy_above_hull_meV_per_atom": 98, "magnetic_order": "ferromagnetic"}, "notes_on_the_results": {"notes": ["The plasma frequency is 2.68 eV along c, 0.97 along b and 0.97 along a, with a root mean square of 1.74.", "The resistivity times λ is 22.9 × 10⁻¹⁶ Ω m² along c, 85.7 along b and 92.4 along a, with a harmonic mean of 45.3.", "The mean plasma frequency is 1.74 eV for the majority spin and 0.06 eV for the minority spin, which add in squares. In these sums the two spins have 0.27 and 0.00 states per eV and atom. With one relaxation time, the current's spin polarisation is 100%, in favour of the majority spin.", "The remaining notes are on the crystal's structure and ground state.", "The crystal comes out as a metal with its U, which suits insulators: a U favours moments, and an order of charges or orbitals that would open a gap can be missed."]}, "run_times": {"this_property": ["r²SCAN+U single point with band energies, 5 runs (18 atoms, 440 k-points, spin-polarised): from 33 s (bands at 189 k-points) to 55 s (bands at 468 k-points) on 16 vCPUs (AMD EPYC), summing to 3.6 min.", "BoltzTraP2, band interpolation and Boltzmann transport, 3 runs (18 atoms, 15 bands): from 5 s (189 irreducible k-points) to 9 s (468 irreducible k-points) on 4 vCPUs (AMD EPYC), summing to 20 s.", "Together these used 59 vCPU-minutes."]}}